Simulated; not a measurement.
{"material": "Hf0.5Zr0.5O2 with Sn on 6.25% of the cation sites, as a (001) film at -2% biaxial strain", "series": ["Hf0.5Zr0.5O2 with 2 X on cation sites, in a cell of 32 formula units, as a (001) film at -2% strain: the element X changes", "Hf0.5Zr0.5O2 with 2 Sn on cation sites, in a cell of 32 formula units, as a (001) film: the strain changes", "Fluorite oxides with 2 Sn on cation sites, in a cell of 32 formula units, as a (001) film at -2% strain: the host changes"], "method": "Plane-wave PAW DFT in our DFT code, with static nuclei, in a neutral periodic cell of 32 formula units, Hf15Zr15Sn2O64. Structures were searched with the learned potential PET-MAD, which also proposed the steps, and relaxed on r²SCAN+rVV10's forces at the k-point (¼, ¼, ¼). Values in r²SCAN, PBEsol and LDA are each relaxed again in that functional, on its own lattice, and HSE06's are single points on the r²SCAN+rVV10 structures. Energies, gaps and charges are taken on four k-points that include Γ, after a search for lower electronic states, which also tries spin in the main method, and in the others if the gap is narrow. A gap is between the last filled and the first empty level there, a defect's included. The smooth cutoff is centred at 570 eV, or 510 eV in HSE06. The film is a bulk cell with no surfaces, whose plane is held at this strain from the same composition's stress-free polar phase (positive is tensile). It can stretch and shear out of that plane. The polar phase's long axis is a, its polar and spacer layers alternate along b, and its polar axis is c. Space groups are those of the pure oxides. The starting state was tested for a plateau by relaxing its atoms further, towards 0.001 eV/Å, and then its cell if they moved, and any fall of over 0.5 meV per formula unit was kept. The reversed states and any minimum on a route weren't tested so. The cations are in one fixed quasi-random arrangement. Coordinations are Hoppe's effective ones, with their weighted bond lengths. The dopants' and vacancies' sites aren't searched again in the reversed state, so it can differ in energy. Uniform reversal is a climbing elastic band on which the rows of anions along c are held in step, as is the ions' net shift along a and b. The atoms are otherwise free. A barrier is its top over the starting state. That top wasn't tested for a second unstable direction, so a lower way may lie beside it. The polarisation is half the charge that a reversal moves along c, by Berry phases. Those phases, and the images' and the reversed state's energies, are at (¼, ¼, ¼). The steepest slope is the field along c at which the band's own path would run downhill throughout. Nothing is relaxed in a field, so it only estimates the intrinsic coercive field. Real films switch by nuclei and moving walls, at lower fields. The free path holds no atoms, and its barrier depends on the cell's size. It was searched with PET-MAD, on which its way between the saddles rests. The other methods have only the saddle that is highest in the main one.", "known_errors": ["The checks against measurements give mean differences, for r²SCAN+rVV10 unless another method is named. Our marks were set beforehand. A value's is in brackets, and changes between compositions or stresses have to be within 50% of their size, with 80% going the right way.", "The polarisation by the tetragonal route, against spontaneous ones inferred from Y-doped HfO2 films: 12% off on 3 values (mark 20%). This met our marks.", "That polarisation, against √3 times the remanent one of (111) HfO2 films with Ce, Y or Zr: 2.1 times as large on 5 values (mark 20%); the changes are 46% off; 2 of 2 go the right way. This missed our marks. A remanent value counts only the part of a film that is polar and switches.", "The steepest slope of a uniform reversal's energy against its polarisation, on the route where it's least, against the coercive fields along c of (111) HfO2 films with Ce, Y or Zr: 7.7 times as large on 5 values (mark 50%). This missed our marks. Films switch by nuclei and moving walls.", "Barriers have no measured values. Other dopants weren't checked, nor the effects of vacancies or strain.", "VASP's r²SCAN+rVV10 differs by 4% on 22 barriers (of 74 meV per formula unit on average).", "In undoped crystals, on 24 barriers (of 106 meV per formula unit on average), the differences from the RPA are 5% for r²SCAN+rVV10, 7% for r²SCAN, 5% for PBEsol, 9% for LDA and 12% for HSE06.", "The free path is searched twice, the second time harder, and the lower sound one is kept. ", "Our DFT code warns that the Berry phases' mesh is coarse, but 2×2×4 k-points changed 15 polarisations by 0.3% at most.", "Another quasi-random arrangement of the dopants changed 48 uniform barriers by 11% on average, and 37 meV per formula unit at most."], "doubts": ["Some of these results are doubtful; see the notes after them."], "starting_state": {"r²SCAN+rVV10": {"a_b_c_A": [5.15, 4.936, 5.13], "angles_deg": [90.1, 90.0, 90.0], "volume_per_cation_site_A3": 32.6, "by_element": {"Sn": {"coordination": 6.7, "bond_A": 2.107, "bader_charge_e": 2.62}, "Hf": {"coordination": 6.8, "bond_A": 2.117, "bader_charge_e": 2.73}, "Zr": {"coordination": 6.8, "bond_A": 2.13, "bader_charge_e": 2.69}, "O": {"coordination": 3.4, "bond_A": 2.12, "bader_charge_e": -1.35}}, "mean_anion_shifts_from_fluorite_A": {"tetragonal_along_a": 0.343, "polar_along_c": 0.299, "antipolar_along_c": 0.304}, "mean_stress_in_the_plane_GPa": -10.0}, "gap_eV": {"r²SCAN+rVV10": 4.42, "HSE06": 5.54}}, "uniform_reversal": {"by the tetragonal structure": {"motion": "The threefold oxygens go back through their fluorite sites, and the same layers end polar.", "barrier_meV_per_formula_unit": {"r²SCAN+rVV10": 67.5, "r²SCAN": 67.6, "PBEsol": 60.2, "LDA": 56.8, "HSE06": 60.1}, "polarisation_uC_per_cm2": {"r²SCAN+rVV10": 59.4, "r²SCAN": 57.5, "PBEsol": 59.5, "LDA": 61.1}, "steepest_slope_as_a_field_there_and_back_MV_per_cm": {"r²SCAN+rVV10": [15.1, 16.7], "r²SCAN": [14.2, 16.8], "PBEsol": [14.3, 15.0], "LDA": [14.7, 15.2]}, "reversed_state's_energy_meV_per_formula_unit": {"r²SCAN+rVV10": 1.1, "r²SCAN": 1.1, "PBEsol": 0.9, "LDA": 1.0}, "r²SCAN+rVV10": {"tetragonal_minimum": "yes", "anions'_mean_travel_against_the_cations_A": 0.599, "effective_charge_of_an_anion_over_that_travel_e": -2.02, "images": {"charge_switched_uC_per_cm2": [0.0, 7.6, 15.1, 23.3, 33.4, 44.1, 59.5, 74.3, 86.7, 95.6, 103.7, 111.2, 118.8], "energy_meV_per_formula_unit": [0.0, 9.5, 31.3, 53.2, 63.3, 57.2, 48.9, 57.9, 67.6, 59.3, 36.2, 11.8, 1.1], "largest_force_left_eV_per_A": 0.03}}, "top": {"r²SCAN+rVV10": {"a_b_c_A": [5.15, 4.936, 5.135], "angles_deg": [89.9, 90.1, 90.0], "volume_per_cation_site_A3": 32.63, "by_element": {"Sn": {"coordination": 5.8, "bond_A": 2.065, "bader_charge_e": 2.61}, "Hf": {"coordination": 6.5, "bond_A": 2.114, "bader_charge_e": 2.73}, "Zr": {"coordination": 6.5, "bond_A": 2.125, "bader_charge_e": 2.69}, "O": {"coordination": 3.3, "bond_A": 2.116, "bader_charge_e": -1.35}}, "mean_anion_shifts_from_fluorite_A": {"tetragonal_along_a": 0.283, "polar_along_c": -0.127, "antipolar_along_c": -0.088}, "mean_stress_in_the_plane_GPa": -10.7}, "gap_eV": {"r²SCAN+rVV10": 4.59, "HSE06": 5.71}}}, "with the layers changing roles": {"motion": "The spacer layers turn polar as the polar ones turn into spacers. Halfway is the Pbcn structure, or the tetragonal one where the antipolar shift vanishes.", "barrier_meV_per_formula_unit": {"r²SCAN+rVV10": 67.2, "r²SCAN": 66.1, "PBEsol": 60.9, "LDA": 57.1, "HSE06": 61.0}, "polarisation_uC_per_cm2": {"r²SCAN+rVV10": 59.4, "r²SCAN": 57.5, "PBEsol": 59.5, "LDA": 61.1}, "steepest_slope_as_a_field_there_and_back_MV_per_cm": {"r²SCAN+rVV10": [15.8, 15.7], "r²SCAN": [15.5, 15.4], "PBEsol": [15.3, 15.2], "LDA": [14.9, 14.8]}, "reversed_state's_energy_meV_per_formula_unit": {"r²SCAN+rVV10": 0.1, "r²SCAN": 0.1, "PBEsol": 0.1, "LDA": 0.1}, "antipolar_shift_near_halfway_A": {"r²SCAN+rVV10": 0.01, "r²SCAN": 0.01, "PBEsol": 0.01, "LDA": 0.01}, "r²SCAN+rVV10": {"anions'_mean_travel_against_the_cations_A": 0.599, "effective_charge_of_an_anion_over_that_travel_e": -2.02, "images": {"charge_switched_uC_per_cm2": [0.0, 8.9, 17.1, 25.7, 34.2, 46.2, 60.2, 73.7, 84.6, 93.5, 101.9, 109.8, 118.8], "energy_meV_per_formula_unit": [0.0, 13.4, 38.9, 60.6, 67.1, 60.2, 54.6, 61.0, 67.0, 59.7, 38.3, 13.5, 0.1], "largest_force_left_eV_per_A": 0.04}}, "top": {"r²SCAN+rVV10": {"a_b_c_A": [5.15, 4.936, 5.132], "angles_deg": [90.2, 90.2, 90.0], "volume_per_cation_site_A3": 32.61, "by_element": {"Sn": {"coordination": 6.1, "bond_A": 2.083, "bader_charge_e": 2.62}, "Hf": {"coordination": 6.5, "bond_A": 2.111, "bader_charge_e": 2.73}, "Zr": {"coordination": 6.6, "bond_A": 2.128, "bader_charge_e": 2.69}, "O": {"coordination": 3.3, "bond_A": 2.117, "bader_charge_e": -1.35}}, "mean_anion_shifts_from_fluorite_A": {"tetragonal_along_a": 0.281, "polar_along_c": 0.117, "antipolar_along_c": 0.088}, "mean_stress_in_the_plane_GPa": -10.7}, "gap_eV": {"r²SCAN+rVV10": 4.44, "HSE06": 5.55}}}, "across the cation planes": {"motion": "The threefold oxygens go on through a plane of cations, by the Pbcm structure. That moves charge the opposite way to the other two routes.", "barrier_meV_per_formula_unit": {"r²SCAN+rVV10": 140.7, "r²SCAN": 149.9, "HSE06": 166.2}, "polarisation_uC_per_cm2": {"r²SCAN+rVV10": 66.7, "r²SCAN": 67.8, "PBEsol": 66.8, "LDA": 67.3}, "steepest_slope_as_a_field_there_and_back_MV_per_cm": {"r²SCAN+rVV10": [15.1, 15.2], "r²SCAN": [15.6, 15.7]}, "reversed_state's_energy_meV_per_formula_unit": {"r²SCAN+rVV10": 0.6, "r²SCAN": 0.6, "PBEsol": 0.5, "LDA": 0.5}, "no_field": "In PBEsol and LDA the band takes another way, or is too irregular for one.", "r²SCAN+rVV10": {"anions'_mean_travel_against_the_cations_A": 0.684, "effective_charge_of_an_anion_over_that_travel_e": -1.98, "images": {"charge_switched_uC_per_cm2": [0.0, 8.3, 19.6, 32.4, 47.8, 66.8, 85.8, 101.1, 113.9, 125.1, 133.4], "energy_meV_per_formula_unit": [0.0, 9.7, 39.2, 78.6, 119.5, 140.6, 119.7, 79.0, 39.6, 10.2, 0.6], "largest_force_left_eV_per_A": 0.04}}, "top": {"r²SCAN+rVV10": {"a_b_c_A": [5.15, 4.936, 5.065], "angles_deg": [90.1, 90.0, 90.0], "volume_per_cation_site_A3": 32.18, "by_element": {"Sn": {"coordination": 5.9, "bond_A": 2.064, "bader_charge_e": 2.6}, "Hf": {"coordination": 6.0, "bond_A": 2.092, "bader_charge_e": 2.71}, "Zr": {"coordination": 6.0, "bond_A": 2.106, "bader_charge_e": 2.67}, "O": {"coordination": 3.0, "bond_A": 2.083, "bader_charge_e": -1.34}}, "mean_anion_shifts_from_fluorite_A": {"tetragonal_along_a": 0.37, "polar_along_c": 0.634, "antipolar_along_c": 0.634}, "mean_stress_in_the_plane_GPa": -8.3}, "gap_eV": {"r²SCAN+rVV10": 4.48, "HSE06": 5.55}}}}, "easiest_uniform_route": {"r²SCAN+rVV10": "with the layers changing roles or by the tetragonal structure (within 2 meV)", "r²SCAN": "with the layers changing roles or by the tetragonal structure (within 2 meV)", "HSE06": "by the tetragonal structure or with the layers changing roles (within 2 meV)"}, "lowest_free_path_found": {"search": "PET-MAD relaxed 14 paths, towards 3 reversed states. The one that was kept, by its r²SCAN+rVV10 top, began as the route across the cation planes, taken by single rows of oxygen. It has 7 high summits in PET-MAD, of which r²SCAN+rVV10 refined 1.", "barrier_meV_per_formula_unit": {"r²SCAN+rVV10": 31.2, "r²SCAN": 31.6, "PBEsol": 29.0, "LDA": 32.4, "HSE06": 34.2}, "PET-MAD": {"deepest_well_on_the_way_under_both_polar_states_meV_per_formula_unit": 44}, "r²SCAN+rVV10": {"barrier_eV_per_cell": 1.0, "barrier_over_the_lowest_uniform_one": 0.46, "rows_of_oxygen_at_the_top": {"under a fifth of the way": 0, "on their way": 4, "over four fifths of the way": 4}}, "top": {"r²SCAN+rVV10": {"a_b_c_A": [5.15, 4.936, 5.147], "angles_deg": [92.3, 90.0, 90.0], "volume_per_cation_site_A3": 32.68, "by_element": {"Sn": {"coordination": 6.7, "bond_A": 2.107, "bader_charge_e": 2.62}, "Hf": {"coordination": 6.7, "bond_A": 2.114, "bader_charge_e": 2.72}, "Zr": {"coordination": 6.6, "bond_A": 2.125, "bader_charge_e": 2.68}, "O": {"coordination": 3.4, "bond_A": 2.115, "bader_charge_e": -1.35}}, "mean_anion_shifts_from_fluorite_A": {"tetragonal_along_a": 0.316, "polar_along_c": 0.859, "antipolar_along_c": 0.849}, "mean_stress_in_the_plane_GPa": -9.0}, "gap_eV": {"r²SCAN+rVV10": 4.39, "HSE06": 5.51}}}, "changes": {"from": "Hf0.5Zr0.5O2 with Sn on 6.25% of the cation sites, as a (001) film at 0% biaxial strain", "the barrier to uniform reversal by the tetragonal structure, in meV per formula unit": {"r²SCAN+rVV10": 6.8, "r²SCAN": 8.4, "PBEsol": 3.3, "LDA": -1.0, "HSE06": 4.4, "methods_agree_on_the_sign": "too close to tell"}, "the barrier to uniform reversal with the layers changing roles, in meV per formula unit": {"r²SCAN+rVV10": 6.9, "r²SCAN": 8.0, "PBEsol": 3.9, "LDA": 0.7, "HSE06": 4.6, "methods_agree_on_the_sign": "too close to tell"}, "the barrier to uniform reversal across the cation planes, in meV per formula unit": {"r²SCAN+rVV10": -9.2, "r²SCAN": -14.7, "HSE06": -16.6, "methods_agree_on_the_sign": "yes among these, but there is no value in PBEsol and LDA"}, "the barrier on the lowest free path found, in meV per formula unit": {"r²SCAN+rVV10": -5.3, "r²SCAN": -6.5, "PBEsol": -4.4, "LDA": -2.8, "HSE06": -6.7, "methods_agree_on_the_sign": "yes"}, "the polarisation that reverses by the tetragonal structure, in μC/cm²": {"r²SCAN+rVV10": 7.2, "r²SCAN": 7.9, "PBEsol": 6.7, "LDA": 5.7, "methods_agree_on_the_sign": "yes"}, "the polarisation that reverses across the cation planes, in μC/cm²": {"r²SCAN+rVV10": -2.3, "r²SCAN": -3.0, "PBEsol": -1.8, "LDA": -0.7, "methods_agree_on_the_sign": "yes"}}, "r²SCAN+rVV10_structure_at_the_top_with_the_layers_changing_roles": {"cell_A": [[10.299, 0.0, 0.0], [0.0, 9.872, 0.0], [-0.033, -0.031, 10.264]], "fractional_positions": {"Sn": "0.0114 0.0041 0.0112; 0.2382 0.5032 0.2625", "Hf": "0.0072 0.0042 0.5110; 0.9910 0.2477 0.7602; 0.0072 0.5052 0.5128; 0.9907 0.7457 0.2609; 0.2598 0.2448 0.5098; 0.2587 0.7438 0.5094; 0.4971 0.2481 0.2628; 0.4923 0.2485 0.7620; 0.5049 0.5039 0.0130; 0.5075 0.5010 0.5118; 0.4958 0.7456 0.2608; 0.7430 0.0038 0.7630; 0.7541 0.2467 0.0107; 0.7565 0.2452 0.5116; 0.7535 0.7485 0.0113", "Zr": "0.9941 0.2466 0.2620; 0.0057 0.5038 0.0091; 0.9934 0.7511 0.7628; 0.2435 0.0023 0.2631; 0.2437 0.0044 0.7607; 0.2554 0.2511 0.0138; 0.2439 0.5030 0.7614; 0.2559 0.7487 0.0128; 0.5043 0.0044 0.0131; 0.5065 0.0016 0.5117; 0.4936 0.7481 0.7630; 0.7455 0.0000 0.2627; 0.7449 0.5015 0.2615; 0.7444 0.5013 0.7638; 0.7560 0.7462 0.5132", "O": "0.1460 0.1321 0.1393; 0.1072 0.1336 0.3900; 0.1446 0.1379 0.6391; 0.1020 0.1356 0.8897; 0.0925 0.3863 0.1556; 0.1618 0.3884 0.4074; 0.0874 0.3918 0.6594; 0.1574 0.3890 0.9070; 0.1453 0.6333 0.1412; 0.1053 0.6344 0.3893; 0.1455 0.6364 0.6383; 0.1047 0.6350 0.8897; 0.0887 0.8856 0.1544; 0.1601 0.8881 0.4097; 0.0884 0.8929 0.6587; 0.1564 0.8889 0.9061; 0.3958 0.1222 0.1408; 0.3573 0.1116 0.3908; 0.3950 0.1173 0.6403; 0.3530 0.1210 0.8903; 0.3438 0.3695 0.1590; 0.4151 0.3530 0.4124; 0.3394 0.3623 0.6545; 0.4067 0.3668 0.9030; 0.3969 0.6218 0.1378; 0.3549 0.6077 0.3873; 0.3957 0.6167 0.6383; 0.3548 0.6187 0.8910; 0.3428 0.8656 0.1569; 0.4104 0.8545 0.4086; 0.3394 0.8623 0.6547; 0.4052 0.8664 0.9045; 0.6469 0.1331 0.1400; 0.6071 0.1323 0.3896; 0.6451 0.1339 0.6400; 0.6028 0.1336 0.8893; 0.5920 0.3867 0.1551; 0.6605 0.3865 0.4068; 0.5896 0.3875 0.6574; 0.6561 0.3872 0.9075; 0.6455 0.6328 0.1399; 0.6047 0.6313 0.3894; 0.6452 0.6320 0.6402; 0.6041 0.6332 0.8918; 0.5906 0.8871 0.1562; 0.6581 0.8861 0.4069; 0.5913 0.8879 0.6577; 0.6561 0.8872 0.9055; 0.8971 0.1090 0.1373; 0.8570 0.1174 0.3908; 0.8947 0.1153 0.6400; 0.8516 0.1232 0.8866; 0.8413 0.3564 0.1572; 0.9107 0.3628 0.4079; 0.8392 0.3607 0.6558; 0.9047 0.3673 0.9027; 0.8952 0.6119 0.1407; 0.8567 0.6173 0.3904; 0.8959 0.6166 0.6405; 0.8544 0.6227 0.8898; 0.8363 0.8527 0.1613; 0.9095 0.8650 0.4038; 0.8400 0.8633 0.6563; 0.9049 0.8702 0.9085"}}, "notes_on_the_results": {"doubts": ["In PBEsol the band across the cation planes settled on another way than in r²SCAN+rVV10, so its top (130.4 meV per formula unit) isn't counted as this route's barrier.", "In LDA the band across the cation planes settled on another way than in r²SCAN+rVV10, so its top (128.8 meV per formula unit) isn't counted as this route's barrier.", "In PET-MAD the free path passes through a structure 44 meV per formula unit below both polar states. The barrier that is given counts from the start, and the climb out of that structure is larger."]}, "run_times": ["tighter r²SCAN+rVV10 relaxations of the phases in our DFT code, 7 runs (96 atoms): 56 to 115 s each on 8 vCPUs (AMD EPYC 9755).", "one route's r²SCAN+rVV10 relaxations and elastic bands in our DFT code, with starts and steps from PET-MAD, 3 runs (96 atoms): 683 to 1,432 s each on 8 vCPUs (AMD EPYC 9755).", "a search for paths with PET-MAD, and its r²SCAN+rVV10 saddles in our DFT code, 2 runs (96 atoms): 1,069 to 1,185 s each on 16 vCPUs (AMD EPYC 9755, Intel Xeon 6975P-C).", "r²SCAN+rVV10 single points in our DFT code, with a search for lower electronic states and Bader charges (96 atoms): 2,223 s on 8 vCPUs (AMD EPYC 9755).", "the phases, bands and saddle relaxed again in r²SCAN, in our DFT code, with steps from PET-MAD (96 atoms): 2,590 s on 8 vCPUs (AMD EPYC 9755).", "tighter r²SCAN relaxations of the phases in our DFT code (96 atoms): 408 s on 8 vCPUs (AMD EPYC 9755).", "r²SCAN single points in our DFT code, with a search for lower electronic states (96 atoms): 985 s on 8 vCPUs (AMD EPYC 9755).", "the phases, bands and saddle relaxed again in PBEsol, in our DFT code, with steps from PET-MAD (96 atoms): 2,393 s on 8 vCPUs (AMD EPYC 9755).", "tighter PBEsol relaxations of the phases in our DFT code (96 atoms): 273 s on 8 vCPUs (AMD EPYC 9755).", "PBEsol single points in our DFT code, with a search for lower electronic states (96 atoms): 439 s on 8 vCPUs (AMD EPYC 9755).", "the phases, bands and saddle relaxed again in LDA, in our DFT code, with steps from PET-MAD (96 atoms): 1,814 s on 8 vCPUs (AMD EPYC 9755).", "tighter LDA relaxations of the phases in our DFT code (96 atoms): 248 s on 8 vCPUs (AMD EPYC 9755).", "LDA single points in our DFT code, with a search for lower electronic states (96 atoms): 227 s on 8 vCPUs (AMD EPYC 9755).", "HSE06 single points in our DFT code, with a search for lower electronic states (96 atoms): 82 s on one H100.", "r²SCAN+rVV10 single points in our DFT code, with a search for lower electronic states and Berry phases (96 atoms): 2,682 s on 8 vCPUs (AMD EPYC 9755).", "r²SCAN single points in our DFT code, with a search for lower electronic states and Berry phases (96 atoms): 2,229 s on 8 vCPUs (AMD EPYC 9755).", "PBEsol single points in our DFT code, with a search for lower electronic states and Berry phases (96 atoms): 718 s on 8 vCPUs (AMD EPYC 9755).", "LDA single points in our DFT code, with a search for lower electronic states and Berry phases (96 atoms): 586 s on 8 vCPUs (AMD EPYC 9755)."]}